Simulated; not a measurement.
{"series": "dissociative adsorption, as the crystal changes (reaction: CCl₄(g) → CCl₃* + Cl*; face: (110); cover of the other sites: none; site: two bonded surface atoms)", "what_changes": "the crystal", "about": "These values are gathered from the members' own records, and the series may have further members that aren't given here. A pair of members is compared in the methods that have both. The methods disagree on it if two put it in opposite orders, each by more than any stated margin, and it's otherwise too close to tell if one is within that margin. Signs are counted likewise. A percentage is null where the mean size is within the margin. Agreement between methods doesn't show that they're right.", "quantities": [{"quantity": "the barrier from the lowest earlier minimum on the surface to the saddle, in eV"}, {"quantity": "the largest rise on the whole way from the reactants to the products, any desorption included, in eV"}, {"quantity": "the saddle's energy from the gas, in eV", "methods_and_checks": ["Plane-wave PAW DFT on slabs in the DFT code, with no zero-point terms. A learned potential proposed the structures, r²SCAN+rVV10 converged them, and any other method is a single point on those. This sort of step missed our check against measurements. Against 3 measured activation energies of hydrides' and HCl's sticking on Si(001) and Ge(001), with zero-point terms added and the lowest of our mechanisms for each, r²SCAN+rVV10 was off by 0.33 eV on average (98% of their mean size), and too low in each. On the same structures the error was 0.26 eV (77%) in HSE06-D3(BJ), 0.21 eV (62%) in rev-vdW-DF2, 0.19 eV (57%) in RPBE. An apparent activation energy of sticking is only a rough measure of the saddle's energy from the gas. RPBE has no dispersion term, so can put a state that dispersion binds, as it does a large adsorbed molecule, far too high. The methods' agreement is therefore also counted without it."], "members": [{"member": "AlSb, at two bonded surface atoms (bare Al and bare Sb)", "note": "No path was found."}, {"member": "GaAs, at two bonded surface atoms (bare Ga and bare As)", "r²SCAN+rVV10": -0.02, "HSE06-D3(BJ)": 0.16, "rev-vdW-DF2": 0.02, "RPBE": 0.79}, {"member": "GaSb, at two bonded surface atoms (bare Ga and bare Sb)", "note": "No path was found."}, {"member": "InAs, at two bonded surface atoms (bare In and bare As)", "note": "Its own record lists a doubt. Its barrier is out of a deeper well, in which a bond has already changed. Its reaction energy is for the product in which CCl₃ goes to the As atom and Cl to the In atom, and its other values are for a path on which CCl₃ goes to the In atom and Cl to the As atom.", "r²SCAN+rVV10": 0.05, "HSE06-D3(BJ)": 0.25, "rev-vdW-DF2": 0.1, "RPBE": 0.94}, {"member": "InSb, at two bonded surface atoms (bare In and bare Sb)", "r²SCAN+rVV10": -0.03, "HSE06-D3(BJ)": 0.17, "rev-vdW-DF2": 0.0, "RPBE": 0.61}], "agreement": {"margin": 0.03, "all methods but RPBE": {"on_each_member's_sign": {"agree": 1, "disagree": 0, "too_close_to_tell": 2}, "on_each_pair's_order": {"agree": 2, "disagree": 0, "too_close_to_tell": 1}}, "all methods": {"on_each_member's_sign": {"agree": 1, "disagree": 0, "too_close_to_tell": 2}, "on_each_pair's_order": {"agree": 2, "disagree": 0, "too_close_to_tell": 1}}, "HSE06-D3(BJ) against r²SCAN+rVV10": {"on_each_member's_sign": {"agree": 1, "disagree": 0, "too_close_to_tell": 2}, "on_each_pair's_order": {"agree": 2, "disagree": 0, "too_close_to_tell": 1}, "mean_difference": 0.193, "mean_absolute_difference_as_percent_of_the_mean_size": 580.0, "mean_absolute_difference_in_changes_between_members_as_percent_of_their_mean_size": 25.0}, "rev-vdW-DF2 against r²SCAN+rVV10": {"on_each_member's_sign": {"agree": 1, "disagree": 0, "too_close_to_tell": 2}, "on_each_pair's_order": {"agree": 2, "disagree": 0, "too_close_to_tell": 1}, "mean_difference": 0.04, "mean_absolute_difference_as_percent_of_the_mean_size": 120.0, "mean_absolute_difference_in_changes_between_members_as_percent_of_their_mean_size": 25.0}, "RPBE against r²SCAN+rVV10": {"on_each_member's_sign": {"agree": 1, "disagree": 0, "too_close_to_tell": 2}, "on_each_pair's_order": {"agree": 2, "disagree": 0, "too_close_to_tell": 1}, "mean_difference": 0.78, "mean_absolute_difference_as_percent_of_the_mean_size": 2340.0, "mean_absolute_difference_in_changes_between_members_as_percent_of_their_mean_size": 312.5}}}, {"quantity": "the adsorption energy, in eV", "methods_and_checks": ["Plane-wave PAW DFT on slabs in the DFT code, with no zero-point terms. A learned potential proposed the structures, r²SCAN+rVV10 converged them, and any other method is a single point on those. This sort of step missed our check against measurements. Against 3 measured activation energies of hydrides' and HCl's sticking on Si(001) and Ge(001), with zero-point terms added and the lowest of our mechanisms for each, r²SCAN+rVV10 was off by 0.33 eV on average (98% of their mean size), and too low in each. On the same structures the error was 0.26 eV (77%) in HSE06-D3(BJ), 0.21 eV (62%) in rev-vdW-DF2, 0.19 eV (57%) in RPBE. An apparent activation energy of sticking is only a rough measure of the saddle's energy from the gas. RPBE has no dispersion term, so can put a state that dispersion binds, as it does a large adsorbed molecule, far too high. The methods' agreement is therefore also counted without it."], "members": [{"member": "AlSb, at two bonded surface atoms (bare Al and bare Sb)", "r²SCAN+rVV10": -0.49, "HSE06-D3(BJ)": -0.59, "rev-vdW-DF2": -0.43, "RPBE": 0.29, "ωB97M-V": -0.49}, {"member": "GaAs, at two bonded surface atoms (bare Ga and bare As)", "r²SCAN+rVV10": -0.45, "HSE06-D3(BJ)": -0.57, "rev-vdW-DF2": -0.38, "RPBE": 0.29}, {"member": "GaSb, at two bonded surface atoms (bare Ga and bare Sb)", "r²SCAN+rVV10": -0.43, "HSE06-D3(BJ)": -0.56, "rev-vdW-DF2": -0.36, "RPBE": 0.29, "ωB97M-V": -0.51}, {"member": "InAs, at two bonded surface atoms (bare In and bare As)", "note": "Its own record lists a doubt. Its barrier is out of a deeper well, in which a bond has already changed. Its reaction energy is for the product in which CCl₃ goes to the As atom and Cl to the In atom, and its other values are for a path on which CCl₃ goes to the In atom and Cl to the As atom.", "r²SCAN+rVV10": -0.47, "HSE06-D3(BJ)": -0.58, "rev-vdW-DF2": -0.39, "RPBE": 0.26}, {"member": "InSb, at two bonded surface atoms (bare In and bare Sb)", "r²SCAN+rVV10": -0.44, "HSE06-D3(BJ)": -0.56, "rev-vdW-DF2": -0.37, "RPBE": 0.24}], "agreement": {"margin": 0.03, "all methods but RPBE": {"on_each_member's_sign": {"agree": 5, "disagree": 0}, "on_each_pair's_order": {"agree": 0, "disagree": 0, "too_close_to_tell": 10}}, "all methods": {"on_each_member's_sign": {"agree": 0, "disagree": 5}, "on_each_pair's_order": {"agree": 0, "disagree": 1, "too_close_to_tell": 9}}, "HSE06-D3(BJ) against r²SCAN+rVV10": {"on_each_member's_sign": {"agree": 5, "disagree": 0}, "on_each_pair's_order": {"agree": 0, "disagree": 0, "too_close_to_tell": 10}, "mean_difference": -0.116, "mean_absolute_difference_as_percent_of_the_mean_size": 25.4, "mean_absolute_difference_in_changes_between_members_as_percent_of_their_mean_size": null}, "rev-vdW-DF2 against r²SCAN+rVV10": {"on_each_member's_sign": {"agree": 5, "disagree": 0}, "on_each_pair's_order": {"agree": 3, "disagree": 0, "too_close_to_tell": 7}, "mean_difference": 0.07, "mean_absolute_difference_as_percent_of_the_mean_size": 15.4, "mean_absolute_difference_in_changes_between_members_as_percent_of_their_mean_size": null}, "ωB97M-V against r²SCAN+rVV10": {"on_each_member's_sign": {"agree": 2, "disagree": 0}, "on_each_pair's_order": {"agree": 0, "disagree": 0, "too_close_to_tell": 1}, "mean_difference": -0.04, "mean_absolute_difference_as_percent_of_the_mean_size": 8.7, "mean_absolute_difference_in_changes_between_members_as_percent_of_their_mean_size": 133.3}, "RPBE against r²SCAN+rVV10": {"on_each_member's_sign": {"agree": 0, "disagree": 5}, "on_each_pair's_order": {"agree": 0, "disagree": 1, "too_close_to_tell": 9}, "mean_difference": 0.73, "mean_absolute_difference_as_percent_of_the_mean_size": 160.1, "mean_absolute_difference_in_changes_between_members_as_percent_of_their_mean_size": null}}}, {"quantity": "the reaction energy, in eV", "methods_and_checks": ["Plane-wave PAW DFT on slabs in the DFT code, with no zero-point terms. A learned potential proposed the structures, r²SCAN+rVV10 converged them, and any other method is a single point on those. This sort of step missed our check against measurements. Against 3 measured activation energies of hydrides' and HCl's sticking on Si(001) and Ge(001), with zero-point terms added and the lowest of our mechanisms for each, r²SCAN+rVV10 was off by 0.33 eV on average (98% of their mean size), and too low in each. On the same structures the error was 0.26 eV (77%) in HSE06-D3(BJ), 0.21 eV (62%) in rev-vdW-DF2, 0.19 eV (57%) in RPBE. An apparent activation energy of sticking is only a rough measure of the saddle's energy from the gas. RPBE has no dispersion term, so can put a state that dispersion binds, as it does a large adsorbed molecule, far too high. The methods' agreement is therefore also counted without it."], "members": [{"member": "AlSb, at two bonded surface atoms (bare Al and bare Sb)", "r²SCAN+rVV10": -2.57, "HSE06-D3(BJ)": -2.76, "rev-vdW-DF2": -2.38, "RPBE": -1.47, "ωB97M-V": -2.7}, {"member": "GaAs, at two bonded surface atoms (bare Ga and bare As)", "r²SCAN+rVV10": -2.12, "HSE06-D3(BJ)": -2.3, "rev-vdW-DF2": -1.88, "RPBE": -0.79}, {"member": "GaSb, at two bonded surface atoms (bare Ga and bare Sb)", "r²SCAN+rVV10": -2.11, "HSE06-D3(BJ)": -2.31, "rev-vdW-DF2": -1.88, "RPBE": -0.95, "ωB97M-V": -2.22}, {"member": "InAs, at two bonded surface atoms (bare In and bare As)", "note": "Its own record lists a doubt. Its barrier is out of a deeper well, in which a bond has already changed. Its reaction energy is for the product in which CCl₃ goes to the As atom and Cl to the In atom, and its other values are for a path on which CCl₃ goes to the In atom and Cl to the As atom.", "r²SCAN+rVV10": -2.07, "HSE06-D3(BJ)": -2.24, "rev-vdW-DF2": -1.84, "RPBE": -0.87}, {"member": "InSb, at two bonded surface atoms (bare In and bare Sb)", "r²SCAN+rVV10": -1.95, "HSE06-D3(BJ)": -2.14, "rev-vdW-DF2": -1.76, "RPBE": -0.93}], "agreement": {"margin": 0.03, "all methods but RPBE": {"on_each_member's_sign": {"agree": 5, "disagree": 0}, "on_each_pair's_order": {"agree": 9, "disagree": 0, "too_close_to_tell": 1}}, "all methods": {"on_each_member's_sign": {"agree": 5, "disagree": 0}, "on_each_pair's_order": {"agree": 5, "disagree": 3, "too_close_to_tell": 2}}, "HSE06-D3(BJ) against r²SCAN+rVV10": {"on_each_member's_sign": {"agree": 5, "disagree": 0}, "on_each_pair's_order": {"agree": 9, "disagree": 0, "too_close_to_tell": 1}, "mean_difference": -0.186, "mean_absolute_difference_as_percent_of_the_mean_size": 8.6, "mean_absolute_difference_in_changes_between_members_as_percent_of_their_mean_size": 5.4}, "rev-vdW-DF2 against r²SCAN+rVV10": {"on_each_member's_sign": {"agree": 5, "disagree": 0}, "on_each_pair's_order": {"agree": 9, "disagree": 0, "too_close_to_tell": 1}, "mean_difference": 0.216, "mean_absolute_difference_as_percent_of_the_mean_size": 10.0, "mean_absolute_difference_in_changes_between_members_as_percent_of_their_mean_size": 10.9}, "ωB97M-V against r²SCAN+rVV10": {"on_each_member's_sign": {"agree": 2, "disagree": 0}, "on_each_pair's_order": {"agree": 1, "disagree": 0}, "mean_difference": -0.12, "mean_absolute_difference_as_percent_of_the_mean_size": 5.1, "mean_absolute_difference_in_changes_between_members_as_percent_of_their_mean_size": 4.3}, "RPBE against r²SCAN+rVV10": {"on_each_member's_sign": {"agree": 5, "disagree": 0}, "on_each_pair's_order": {"agree": 5, "disagree": 3, "too_close_to_tell": 2}, "mean_difference": 1.16, "mean_absolute_difference_as_percent_of_the_mean_size": 53.7, "mean_absolute_difference_in_changes_between_members_as_percent_of_their_mean_size": 55.8}}}]}